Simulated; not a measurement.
{"formula": "BaCuSi2O6", "space_group": "I4/mmm", "property": "lattice thermal conductivity", "of": {"temperature_K": 300}, "method": {"name": "harmonic phonons by finite displacements in r²SCAN", "program": "Our DFT code for the forces and phonopy 4.13 for the interpolation, with our own scripts for the force constants and sums", "known_error": "In our tests of r²SCAN, 11 of 136 crystals with a measured structure had an imaginary mode, and in 7 crystals whose lowest mode was at 20i to 73i cm⁻¹, VASP's lay within 9 cm⁻¹ of it."}, "notes": ["Wavevectors q are in the reciprocal axes of the conventional cell.", "The remaining notes are on the crystal's structure and ground state.", "r²SCAN can choose the wrong magnetic order, or give one to a crystal that really has none."], "caution": "The crystal's structure or ground state is in some doubt; see the notes after the results.", "values": {"conductivity_W_per_m_K": null}, "structure": {"cell": {"a": 7.117, "c": 10.972}, "sites": [["Ba", "4d", 0, 0.5, 0.25], ["Cu", "4e", 0, 0, 0.3762], ["Si", "8h", 0.2264, 0.2264, 0], ["O", "8i", 0.265, 0, 0], ["O", "16m", 0.1916, 0.1916, 0.3743]], "relaxed_in": "r²SCAN", "starting_structure": "a calculated one from the Materials Project"}, "ground_state": {"method": "r²SCAN", "program": "our DFT code", "energy_above_hull_meV_per_atom": 7, "magnetic_order": "antiferromagnetic"}, "notes_on_the_results": {"notes": ["No conductivity was calculated, since the Boltzmann equation needs every phonon to be real.", "There are imaginary modes at 3 of the 4 wavevectors that were calculated. The lowest calculated mode is 94i cm⁻¹ at q = (1/2, 1/2, 0). It has 97% of its kinetic energy on O, and moves the atoms mostly perpendicular to c. O moves furthest. So the crystal would distort at 0 K, unless zero-point motion prevents it. Heat can make such a structure stable, which harmonic phonons can't show.", "The remaining notes are on the crystal's structure and ground state.", "The crystal lies 7 meV per atom above another structure of this formula, a measured one (COD 2102629) in space group I4_1/acd.", "Without a U, the gap in r²SCAN of a compound with moments on an open d shell can be several times too narrow."]}, "run_times": {"this_property": ["Our DFT code, r²SCAN single point (20 atoms, 128 k-points, spin-polarised): 58 s on 4 vCPUs (AMD EPYC).", "Our DFT code, r²SCAN single point, 45 runs (spin-polarised): from 29 s (20 atoms, 128 k-points) to 90 s (40 atoms, 64 k-points) on 16 vCPUs (AMD EPYC), summing to 48 min.", "Our DFT code, PBEsol+U single point, 5 runs (20 atoms, spin-polarised): from 9 s (3×3×3 k-mesh, light settings) to 28 s (144 k-points) on 4 vCPUs (AMD EPYC), summing to 83 s.", "Our DFT code, PBEsol+U search for the lowest filling of the orbitals, 2 runs (20 atoms, 2×2×2 k-mesh, spin-polarised, light settings): 6 to 8 s each on 4 vCPUs (AMD EPYC).", "Our DFT code, PBEsol+U relaxation (20 atoms, 75 k-points, spin-polarised, 6 steps): 17 s on 16 vCPUs (AMD EPYC).", "Our DFT code, PBEsol+U single point with band energies, 3 runs (20 atoms, 144 k-points, spin-polarised): from 15 s (bands at 27 k-points) to 22 s (bands at 43 k-points) on 16 vCPUs (AMD EPYC), summing to 54 s.", "Our DFT code, PBEsol+U DFPT permittivity and Born charges with their ground state (20 atoms, 75 k-points, 144-point k-mesh for the field's response in a reduced basis, spin-polarised): 3.6 min on 16 vCPUs (AMD EPYC).", "phonopy, phonon spectrum and thermal properties from given force constants (20 atoms): 5 s on 4 vCPUs (AMD EPYC).", "phonopy, phonon density of states from given force constants (20 atoms): 4 s on 4 vCPUs (AMD EPYC).", "Together these used 14 vCPU-hours."]}}